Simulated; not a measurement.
{"formula": "Hf5Ga3S", "space_group": "P6_3/mcm", "property": "electric field gradients and quadrupole couplings", "method": {"name": "r²SCAN", "program": "dft", "known_error": "In our tests on 74 crystals, 83 quadrupole couplings of various elements lay typically 10% from the measured ones, and within 25% four times in five, though small ones can be far off."}, "notes": ["The gradients are for atoms at rest. Vzz is the tensor's principal value of largest size. A coupling is the size of eQVzz/h, for the isotope's tabulated quadrupole moment Q (Stone, IAEA, INDC(NDS)-0833, 2021). A site's number counts its element's sites in the structure's order.", "Spin–orbit coupling is left out, which can move the gradients at and beside Hf. In our tests it moved some heavy elements' by next to nothing, and Bi's in Bi₂Se₃ by over half."], "caution": "Some of these results are doubtful; see the notes after them.", "values": {"sites": {"Hf1": {"Vzz_1e21_V_per_m2": -9.18, "asymmetry": 0.0, "isotope": "177Hf", "quadrupole_coupling_size_MHz": 748, "highest_NQR_line_MHz": 160}, "Hf2": {"Vzz_1e21_V_per_m2": 13.1, "asymmetry": 0.8, "isotope": "177Hf", "quadrupole_coupling_size_MHz": 1066, "highest_NQR_line_MHz": 213}, "Ga": {"Vzz_1e21_V_per_m2": 5.17, "asymmetry": 0.17, "Vzz_axis": "along c", "isotope": "69Ga", "quadrupole_coupling_size_MHz": 21.4, "highest_NQR_line_MHz": 10.7}, "S": {"Vzz_1e21_V_per_m2": -3.19, "asymmetry": 0.0, "isotope": "33S", "quadrupole_coupling_size_MHz": 5.36, "highest_NQR_line_MHz": 2.68}}}, "structure": {"cell": {"a": 8.065, "c": 5.884}, "sites": [["Hf", "4d", "1/3", "2/3", 0], ["Hf", "6g", 0.2577, 0, 0.25], ["Ga", "6g", 0.6033, 0, 0.25], ["S", "2b", 0, 0, 0]], "relaxed_in": "r²SCAN", "starting_structure": "a guess, made by putting other elements into another crystal's structure, and relaxing or resizing it with learned potentials"}, "ground_state": {"method": "r²SCAN", "program": "dft", "energy_above_hull_meV_per_atom": 0, "magnetic_order": "none"}, "notes_on_the_results": {"notes": ["By Löwdin's projections, Ga's p orbital along the axis of Vzz holds 0.82 electrons, and the two across it 0.91 each on average. These counts move charge from anions to cations, so they compare only between sites with like neighbours, and to about 0.03 electron. In our tests an imbalance of under 0.2 electron followed the gradient poorly.", "At Hf1, Hf2 and S, a coarser mesh of k-points may change the gradient by up to a quarter, or by 0.04 × 10²¹ V/m² where it is small."]}, "run_times": {"this_property": ["r²SCAN single point with electric field gradients (18 atoms, 704 k-points): 25 s on 16 vCPUs (Intel Xeon).", "r²SCAN single point with electric field gradients (18 atoms, 324 k-points): 30 s on 4 vCPUs (AMD EPYC).", "r²SCAN single point (18 atoms, 324 k-points): 41 s on 4 vCPUs (AMD EPYC).", "Together these used 11 vCPU-minutes."]}}